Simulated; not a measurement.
{"material": "amorphous SiO₂/largely crystalline HfO₂ with an oxide layer of 75% Ta and 25% Sn", "family": "dipole layers between amorphous silica and largely crystalline hafnia", "design": {"dopant": "Ta", "codopant": "Sn", "share": 25}, "added_cations_1e14_per_cm2": {"Sn": 1.81, "Ta": 5.44}, "method": "Learned potentials made this structure. NEP89 quenched the two films, and PET-MAD relaxed them, and then, with every mass set to 25 u, melted the middle of the stack at 5000 K, held it at 3200 K for 4.5 ps, cooled it to 1400 K in 9 ps and then to 100 K, and relaxed it. r²SCAN at 500 eV (PAW, Γ point, dipole correction) then relaxed it for up to 12 steps, towards 0.12 eV/Å. Atoms tagged 0 stayed where the potentials put them, and those tagged 2 moved as one body. The undoped stacks' and crystalline oxides' values were calculated beforehand in the DFT code, with the same PAW files. A threshold shift is the vacuum step of a blank, which is the same stack with a layer of HfO₂, less this stack's.", "check_against_measurements": "This method missed its check: for six elements, differences between mean shifts were 0.32 V off, where 0.25 was allowed and predicting no change gives 0.44. That supports a large change's direction, and not its size. The other quantities are unchecked. No measured shift was compared for Sn.", "limits": "There is no silicon channel, gate metal or fixed charge, and the layer was put at the interface by hand. The potentials have no explicit long-range electrostatics. PET-MAD's energies favour large dipoles more than r²SCAN's do, so it probably exaggerates differences between layers. The slab's free faces can set its gap. The melt's height is fixed by an assumed volume for each oxide, which the added thickness mostly repeats.", "note": "This is one small glass. Its step scatters from glass to glass by 0.6 to 1.2 V, depending on the layer, so only the mean of many is a prediction. A state's shares are as the DFT code divides it among the atoms, and another division would give other shares.", "zero_of_the_shifts": "The blank only adds HfO₂ to HfO₂, which should shift nothing, yet its vacuum step lies 0.26 ± 0.05 V from that of the stack with no layer, for an unknown cause. So the zero of these shifts is unsure by about that much, and those from the blank were mostly more negative than the measured ones. This layer's mean shift is negative from the blank and positive from the stack with no layer, so the calculation doesn't show which way it moves a threshold.", "threshold_shift_of_all_cells_V": {"mean": -0.155, "standard_error": 0.073, "cells": 118, "mean_from_the_stack_with_no_layer": 0.145}, "r2SCAN": {"vacuum_step_hafnia_less_silica_eV": -1.938, "slab_gap_eV": 3.723, "highest_filled_state_shares": {"O": 0.96, "Si": 0.03, "Hf": 0.0, "Ta": 0.0, "Sn": 0.01}, "lowest_empty_state_shares": {"O": 0.49, "Si": 0.0, "Hf": 0.08, "Ta": 0.18, "Sn": 0.25}, "threshold_shift_V": 0.011, "largest_force_left_eV_per_angstrom": 0.06, "dopants": {"Sn": {"effective_coordination_number": 4.79, "oxygen_bond_angstrom": 2.018, "share_of_its_oxygens_on_Si": 0.38, "share_of_its_oxygens_on_Hf": 0.25}, "Ta": {"effective_coordination_number": 4.47, "oxygen_bond_angstrom": 1.895, "share_of_its_oxygens_on_Si": 0.23, "share_of_its_oxygens_on_Hf": 0.36}}, "Si_O_Si_bridges": 44, "oxygens_on_one_Si": 8, "O_O_bonds": 0}, "structure_from_the_learned_potentials": {"cell_angstrom": [10.5, 10.5, 30.0], "elements": "O O O O Si O O Si Si Si O O Si O O O O Si Si O O O O O Si Si O Si O O O O O Si Si Si O Si Si Si Si O O O O O O Si O O O O O O O O O O Si Si Si O O Si O O Si O O O Si O O O O O Hf O O Hf O O O O Hf O O O O O O O Hf O Hf O Hf O O Hf O O Hf Hf Hf Hf O Hf Hf O O Hf O O Hf O O O O O O Hf Hf O Hf O O O O O Hf Hf Hf O O Hf O Hf O O Hf O O O Ta O O O O O O O Sn Ta O Sn O O O Ta O O O O Ta Ta O O Ta O O", "tags": "101101000001100010010001011001010111111110001101100101011110111010010001211112222122122111112211122211121112211212122121211121121212222212211222111111111111111111111111111", "positions_angstrom": [[1.638, 6.185, 10.905], [8.428, 9.501, 7.548], [1.189, 2.531, 9.766], [8.476, 4.371, 16.794], [6.46, 1.243, 6.072], [8.761, 7.959, 12.192], [7.334, 5.438, 5.789], [0.918, 10.482, 6.586], [5.293, 10.36, 8.317], [8.407, 6.592, 6.247], [3.147, 2.494, 6.155], [0.011, 5.963, 13.132], [7.36, 8.105, 11.428], [2.041, 4.934, 6.125], [6.105, 4.55, 8.039], [6.341, 0.931, 7.664], [5.146, 0.126, 9.894], [0.314, 2.493, 8.399], [7.405, 8.448, 8.244], [2.148, 9.227, 10.095], [0.814, 1.424, 7.308], [8.409, 8.034, 5.417], [5.873, 8.886, 7.855], [4.697, 5.262, 10.227], [0.693, 5.272, 6.993], [7.106, 0.406, 12.049], [3.5, 1.865, 11.195], [3.574, 0.929, 6.2], [9.287, 2.164, 8.792], [5.387, 2.749, 9.716], [3.861, 0.274, 7.676], [5.877, 1.448, 12.034], [2.281, 0.068, 5.688], [0.699, 9.303, 9.379], [2.712, 8.724, 11.547], [0.517, 5.3, 11.766], [4.497, 5.535, 12.85], [0.54, 6.431, 9.694], [9.183, 1.205, 10.107], [4.892, 5.938, 14.357], [2.882, 0.991, 12.424], [7.872, 6.982, 7.739], [10.147, 10.115, 5.638], [5.003, 0.852, 5.402], [6.612, 9.376, 12.15], [10.422, 7.917, 9.688], [0.218, 3.897, 7.658], [4.978, 1.548, 10.686], [1.301, 1.161, 12.143], [9.927, 5.966, 6.222], [1.153, 6.205, 8.22], [6.378, 6.821, 11.541], [7.592, 0.254, 5.412], [3.44, 9.99, 12.266], [3.555, 4.084, 8.166], [7.787, 0.6, 10.579], [3.873, 7.613, 11.327], [5.372, 7.505, 14.301], [0.721, 2.434, 11.342], [6.264, 4.364, 6.407], [4.835, 6.319, 11.445], [10.258, 10.499, 9.909], [9.995, 5.372, 10.427], [4.898, 4.13, 9.079], [9.628, 2.167, 11.338], [6.743, 2.852, 5.957], [3.355, 4.049, 6.54], [1.048, 3.816, 12.098], [0.94, 9.397, 7.79], [4.732, 4.597, 5.852], [8.635, 9.6, 5.939], [7.535, 8.432, 9.847], [4.566, 9.57, 22.783], [8.388, 7.853, 20.952], [3.112, 9.658, 18.999], [5.971, 4.46, 20.522], [9.764, 4.317, 18.352], [7.335, 0.824, 24.542], [2.037, 9.568, 22.576], [0.795, 2.57, 24.165], [7.334, 7.826, 24.554], [8.432, 4.26, 21.024], [7.334, 4.319, 24.549], [4.891, 4.324, 24.591], [4.484, 0.846, 19.316], [4.891, 7.818, 24.594], [4.57, 2.572, 22.778], [5.134, 8.035, 17.028], [9.841, 7.679, 17.227], [5.759, 2.461, 18.975], [3.19, 4.293, 20.98], [5.97, 7.404, 20.025], [6.04, 2.571, 24.171], [9.813, 9.57, 22.786], [4.554, 4.146, 19.173], [0.727, 7.597, 20.297], [7.162, 2.585, 20.474], [4.893, 0.823, 24.594], [7.286, 6.079, 22.593], [6.038, 9.57, 24.174], [8.355, 9.614, 18.993], [3.196, 7.859, 20.874], [9.599, 0.81, 19.082], [0.789, 6.071, 24.167], [1.805, 2.667, 20.451], [1.777, 9.598, 20.4], [0.631, 0.989, 20.428], [3.452, 7.82, 23.062], [6.034, 6.071, 24.174], [0.791, 4.444, 19.938], [8.592, 2.638, 18.975], [8.699, 7.822, 23.076], [3.167, 2.634, 19.026], [7.284, 9.572, 22.589], [7.345, 5.993, 20.535], [4.568, 6.073, 22.774], [10.147, 4.324, 24.596], [8.456, 0.814, 20.869], [2.088, 7.824, 24.54], [5.577, 9.643, 19.069], [9.815, 6.074, 22.781], [2.077, 6.054, 20.47], [6.985, 9.578, 20.477], [3.119, 0.836, 20.939], [3.454, 4.322, 23.059], [2.401, 7.587, 17.454], [5.955, 0.842, 20.841], [2.041, 2.573, 22.576], [7.359, 9.713, 15.661], [2.088, 4.318, 24.534], [4.316, 7.994, 18.902], [3.456, 0.821, 23.06], [8.702, 4.323, 23.074], [10.148, 0.822, 24.594], [9.817, 2.574, 22.782], [0.793, 9.568, 24.166], [0.414, 9.616, 18.784], [8.705, 0.822, 23.071], [2.088, 0.819, 24.53], [3.574, 5.77, 15.35], [9.589, 7.963, 19.155], [2.038, 6.077, 22.581], [10.146, 7.819, 24.598], [7.29, 2.576, 22.588], [8.555, 0.725, 15.144], [4.613, 10.263, 14.976], [3.55, 5.963, 19.037], [8.033, 0.745, 13.329], [1.052, 7.509, 15.141], [3.23, 1.62, 13.831], [5.742, 4.695, 17.591], [9.666, 0.397, 16.883], [0.355, 9.136, 16.453], [0.832, 1.776, 16.325], [1.459, 8.424, 12.492], [10.325, 7.933, 13.386], [0.826, 5.088, 17.121], [1.704, 0.104, 16.182], [6.246, 5.171, 14.883], [3.948, 1.551, 15.629], [9.877, 9.453, 14.65], [0.39, 2.398, 18.08], [10.147, 1.95, 14.907], [2.416, 2.704, 16.086], [1.958, 6.314, 16.265], [5.68, 8.906, 15.515], [8.818, 6.006, 19.072], [5.224, 2.836, 15.54], [6.727, 3.936, 16.229], [4.302, 0.874, 17.304], [7.56, 2.084, 15.857]]}, "structure_after_r2SCAN": {"cell_angstrom": [10.5, 10.5, 30.0], "elements": "O O O O Si O O Si Si Si O O Si O O O O Si Si O O O O O Si Si O Si O O O O O Si Si Si O Si Si Si Si O O O O O O Si O O O O O O O O O O Si Si Si O O Si O O Si O O O Si O O O O O Hf O O Hf O O O O Hf O O O O O O O Hf O Hf O Hf O O Hf O O Hf Hf Hf Hf O Hf Hf O O Hf O O Hf O O O O O O Hf Hf O Hf O O O O O Hf Hf Hf O O Hf O Hf O O Hf O O O Ta O O O O O O O Sn Ta O Sn O O O Ta O O O O Ta Ta O O Ta O O", "tags": "101101000001100010010001011001010111111110001101100101011110111010010001211112222122122111112211122211121112211212122121211121121212222212211222111111111111111111111111111", "positions_angstrom": [[1.655, 6.165, 10.903], [8.428, 9.501, 7.548], [1.215, 2.506, 9.751], [8.446, 4.197, 16.88], [6.46, 1.243, 6.072], [8.804, 7.905, 12.185], [7.334, 5.438, 5.789], [0.918, 10.482, 6.586], [5.293, 10.36, 8.317], [8.407, 6.592, 6.247], [3.147, 2.494, 6.155], [0.042, 5.88, 13.119], [7.397, 8.059, 11.42], [2.041, 4.934, 6.125], [6.105, 4.55, 8.039], [6.341, 0.931, 7.664], [5.141, 0.137, 9.897], [0.314, 2.493, 8.399], [7.405, 8.448, 8.244], [2.153, 9.158, 10.101], [0.814, 1.424, 7.308], [8.409, 8.034, 5.417], [5.873, 8.886, 7.855], [4.707, 5.266, 10.214], [0.693, 5.272, 6.993], [7.148, 0.355, 12.043], [3.554, 1.88, 11.313], [3.574, 0.929, 6.2], [9.287, 2.164, 8.792], [5.37, 2.752, 9.739], [3.861, 0.274, 7.676], [5.937, 1.416, 12.044], [2.281, 0.068, 5.688], [0.708, 9.275, 9.376], [2.746, 8.674, 11.545], [0.554, 5.237, 11.74], [4.548, 5.457, 12.837], [0.548, 6.412, 9.696], [9.206, 1.186, 10.097], [4.935, 5.792, 14.362], [2.897, 0.928, 12.456], [7.872, 6.982, 7.739], [10.147, 10.115, 5.638], [5.003, 0.852, 5.402], [6.651, 9.327, 12.15], [10.422, 7.895, 9.701], [0.218, 3.897, 7.658], [5.002, 1.545, 10.718], [1.328, 1.105, 12.125], [9.927, 5.966, 6.222], [1.153, 6.205, 8.22], [6.423, 6.772, 11.548], [7.592, 0.254, 5.412], [3.482, 9.95, 12.224], [3.555, 4.084, 8.166], [7.823, 0.566, 10.579], [3.91, 7.567, 11.351], [5.486, 7.335, 14.369], [0.761, 2.386, 11.327], [6.264, 4.364, 6.407], [4.878, 6.281, 11.453], [10.287, 10.486, 9.907], [10.025, 5.321, 10.416], [4.898, 4.13, 9.079], [9.666, 2.141, 11.329], [6.743, 2.852, 5.957], [3.355, 4.049, 6.54], [1.105, 3.766, 12.085], [0.94, 9.397, 7.79], [4.732, 4.597, 5.852], [8.635, 9.6, 5.939], [7.551, 8.416, 9.847], [4.592, 9.368, 22.877], [8.449, 7.66, 21.037], [3.149, 9.446, 19.071], [6.031, 4.284, 20.545], [9.802, 4.128, 18.38], [7.36, 0.621, 24.636], [2.062, 9.366, 22.67], [0.82, 2.368, 24.259], [7.36, 7.624, 24.648], [8.472, 4.066, 21.125], [7.36, 4.117, 24.643], [4.917, 4.122, 24.685], [4.536, 0.636, 19.408], [4.917, 7.616, 24.688], [4.596, 2.37, 22.872], [5.23, 7.865, 17.12], [9.883, 7.505, 17.285], [5.8, 2.257, 19.084], [3.235, 4.085, 21.069], [6.03, 7.191, 20.099], [6.065, 2.369, 24.265], [9.839, 9.367, 22.88], [4.588, 3.934, 19.231], [0.784, 7.382, 20.351], [7.208, 2.395, 20.56], [4.918, 0.62, 24.688], [7.311, 5.877, 22.687], [6.064, 9.368, 24.268], [8.393, 9.417, 19.069], [3.24, 7.66, 20.964], [9.639, 0.619, 19.159], [0.815, 5.869, 24.261], [1.851, 2.478, 20.54], [1.829, 9.403, 20.481], [0.676, 0.82, 20.495], [3.477, 7.618, 23.156], [6.06, 5.869, 24.268], [0.85, 4.247, 19.99], [8.635, 2.452, 19.069], [8.724, 7.62, 23.17], [3.205, 2.415, 19.112], [7.31, 9.37, 22.683], [7.409, 5.8, 20.622], [4.594, 5.87, 22.868], [10.172, 4.122, 24.69], [8.504, 0.612, 20.953], [2.114, 7.622, 24.634], [5.611, 9.427, 19.189], [9.84, 5.872, 22.875], [2.128, 5.849, 20.559], [7.042, 9.378, 20.565], [3.161, 0.626, 21.03], [3.48, 4.12, 23.153], [2.487, 7.338, 17.499], [6.005, 0.639, 20.928], [2.067, 2.371, 22.67], [7.397, 9.581, 15.66], [2.114, 4.115, 24.628], [4.369, 7.784, 18.972], [3.482, 0.619, 23.154], [8.728, 4.12, 23.168], [10.173, 0.62, 24.688], [9.843, 2.372, 22.876], [0.819, 9.366, 24.26], [0.443, 9.426, 18.905], [8.73, 0.62, 23.165], [2.113, 0.616, 24.624], [3.604, 5.628, 15.329], [9.64, 7.772, 19.23], [2.064, 5.875, 22.675], [10.171, 7.617, 24.692], [7.316, 2.374, 22.682], [8.618, 0.562, 15.138], [4.57, 10.002, 15.026], [3.607, 5.76, 19.138], [8.094, 0.65, 13.333], [1.074, 7.363, 15.18], [3.173, 1.426, 13.934], [5.665, 4.413, 17.564], [9.719, 0.185, 16.926], [0.364, 8.946, 16.456], [0.892, 1.568, 16.398], [1.524, 8.39, 12.547], [10.376, 7.834, 13.363], [0.842, 4.897, 17.133], [1.759, -0.119, 16.278], [6.244, 4.949, 14.878], [3.988, 1.298, 15.692], [9.913, 9.311, 14.664], [0.401, 2.204, 18.126], [10.227, 1.773, 14.97], [2.498, 2.477, 16.23], [1.989, 6.129, 16.278], [5.735, 8.73, 15.59], [8.883, 5.809, 19.151], [5.29, 2.552, 15.509], [6.729, 3.723, 16.227], [4.417, 0.662, 17.373], [7.641, 1.909, 15.895]]}, "run_times": ["melt and quench of 2 cells with the learned potential PET-MAD, 64 runs (171 atoms): 2,475 to 5,397 s each on 4 vCPUs (AMD EPYC, Intel Xeon).", "r²SCAN relaxation, 128 runs (171 atoms): 139 to 2,448 s each on 16 vCPUs (AMD EPYC, Intel Xeon).", "HSE06 single point, 4 runs (171 atoms): 484 to 1,053 s each on 16 vCPUs (AMD EPYC, Intel Xeon)."]}